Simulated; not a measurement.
{"formula": "Ca4SnS5", "space_group": "I4", "property": "Seebeck coefficient against doping and temperature", "of": {"carriers": "holes"}, "method": {"name": "Boltzmann equation at a constant relaxation time, on r²SCAN's bands with spin–orbit coupling", "program": "The DFT code and BoltzTraP2 26.3.1", "known_error": "In our only tests with gaps over 1 eV in r²SCAN, on three oxides and TiCoSb, whose gaps reach 2.2 eV, it fell short of all 14 measured coefficients, typically by a third."}, "notes": ["BoltzTraP2 interpolated the bands from 672 k-points that symmetry leaves distinct, and misses further points near the edges by about 2 meV.", "Each mass is that of one parabolic band with as many holes and the same conductivity or Seebeck coefficient.", "While one sign of carrier conducts, the coefficient depends on how the relaxation time changes with energy, and not on its length. The second set of values has scattering in proportion to the density of states, which in doped crystals missed measurements by more, nearly always falling short, and sometimes had the wrong sign.", "The highest power factor is sought among the dopings of 10¹⁷ to 10²¹ per cm³ that give the coefficient the carriers' own sign, and leave the Fermi level within 0.5 eV of the gap.", "Doping only moves the Fermi level in the static crystal's bands, which is crude at 10²¹ per cm³. Phonon drag and polarons are left out, and whether the crystal can be so doped or so heated isn't calculated.", "The remaining notes are on the crystal's structure and ground state.", "The gap in r²SCAN is typically 20 to 30% too narrow, by our tests."], "caution": "Some of these results are doubtful; see the notes after them.", "values": {"net_doping_per_cm3": [1e+18, 1e+19, 1e+20, 1e+21], "seebeck_coefficient_microvolt_per_K": {"300 K": [613, 414, 215, 23], "600 K": [656, 457, 257, 46], "900 K": [675, 476, 276, 62]}, "seebeck_coefficient_with_scattering_by_density_of_states_microvolt_per_K": {"300 K": [615, 417, 225, 41], "600 K": [677, 478, 280, 66], "900 K": [698, 500, 300, 80]}, "seebeck_coefficient_by_axis_microvolt_per_K": {"a": {"300 K": [586, 388, 185, -21], "600 K": [612, 414, 211, -7], "900 K": [627, 430, 229, 17]}, "c": {"300 K": [614, 415, 216, 23], "600 K": [656, 458, 258, 46], "900 K": [676, 477, 277, 63]}}, "conductivity_over_relaxation_time_1e18_per_ohm_m_s": {"300 K": [0.081, 0.81, 8.0, 67], "600 K": [0.076, 0.76, 7.5, 63], "900 K": [0.071, 0.71, 7.0, 59]}, "conductivity_over_relaxation_time_by_axis_1e18_per_ohm_m_s": {"a": {"300 K": [0.0027, 0.027, 0.26, 0.71], "600 K": [0.0019, 0.019, 0.18, 0.69], "900 K": [0.0015, 0.015, 0.14, 0.64]}, "c": {"300 K": [0.24, 2.4, 24, 200], "600 K": [0.22, 2.2, 22, 190], "900 K": [0.21, 2.1, 21, 180]}}, "undoped_seebeck_coefficient_microvolt_per_K": {"900 K": 105}, "undoped_seebeck_coefficient_with_scattering_by_density_of_states_microvolt_per_K": {"900 K": -34}, "undoped_seebeck_coefficient_by_axis_microvolt_per_K": {"a": {"900 K": -1041}, "c": {"900 K": 509}}, "undoped_conductivity_over_relaxation_time_1e18_per_ohm_m_s": {"900 K": 0.0007}, "undoped_conductivity_over_relaxation_time_by_axis_1e18_per_ohm_m_s": {"a": {"900 K": 0.00027}, "c": {"900 K": 0.0016}}, "undoped_carriers_of_each_sign_per_cm3": {"900 K": 5400000000000000.0}, "fermi_level_below_the_valence_band_top_eV": {"300 K": [-0.13, -0.07, 0.0, 0.17], "600 K": [-0.3, -0.18, -0.05, 0.18], "900 K": [-0.47, -0.3, -0.11, 0.18]}, "conductivity_mass_in_electron_masses": {"300 K": [0.35, 0.35, 0.35, 0.42], "600 K": [0.37, 0.37, 0.38, 0.44], "900 K": [0.4, 0.4, 0.4, 0.47]}, "seebeck_mass_in_electron_masses": {"300 K": [2.5, 2.5, 2.4, 0.76], "600 K": [1.8, 1.7, 1.7, 0.77], "900 K": [1.4, 1.4, 1.3, 0.71]}, "highest_power_factor_over_relaxation_time_1e10_W_per_m_K2_s": {"300 K": 39, "600 K": 57, "900 K": 65}, "doping_at_that_power_factor_per_cm3": {"300 K": 2e+20, "600 K": 2e+20, "900 K": 3e+20}, "seebeck_coefficient_at_that_power_factor_microvolt_per_K": {"300 K": 179, "600 K": 185, "900 K": 190}, "gap_of_these_bands_eV": 1.69}, "structure": {"cell": {"a": 9.07, "c": 5.732}, "sites": [["Ca", "8c", 0.1027, 0.3002, 0], ["Sn", "2a", 0, 0, 0.4941], ["S", "2a", 0, 0, 0.0238], ["S", "8c", 0.1028, 0.3054, 0.4988]], "relaxed_in": "r²SCAN", "starting_structure": "a calculated one from the Alexandria database"}, "ground_state": {"method": "r²SCAN", "program": "dft", "energy_above_hull_meV_per_atom": 32, "magnetic_order": "none"}, "notes_on_the_results": {"notes": ["The bands have a gap of 1.69 eV, against a gap of 1.69 eV without spin–orbit coupling.", "Within 0.3 eV of their top, the valence bands have maxima at the zone-boundary point k = (0.5, 0.5, 0.5) (2 valleys). Here k is in the reciprocal axes of the conventional cell. Valleys with a barrier of under 15 meV between them count as one.", "The undoped values hang on the gap, and the coefficient above all on the assumption that electrons and holes have the same relaxation time. At 900 K the two sets disagree even in its sign, so the bands alone don't settle it. At 900 K they hold only for a perfect crystal, since a real one's defects can outnumber so few carriers. At 900 K the coefficient can be tens of μV/K off, since the sums count no state over 18 kT from the Fermi level. At 300 and 600 K the gap is too wide for the sums to give them.", "The values without an axis are for grains of all orientations side by side. It can conduct under 5% as well in the plane of a and b as it does at best, so the coefficient there is of little use."]}, "run_times": {"this_property": ["r²SCAN+SOC single point with band energies, 4 runs (10 atoms, 45 k-points): from 23 s (bands at 28 k-points) to 90 s (bands at 257 k-points) on 16 vCPUs, summing to 3.5 min.", "BoltzTraP2, band interpolation and Boltzmann transport (10 atoms, 10 bands, 672 irreducible k-points): 22 s on 4 vCPUs (Intel Xeon).", "BoltzTraP2, band interpolation and search for valleys (10 atoms, 10 bands, 672 irreducible k-points): 23 s on 4 vCPUs (Intel Xeon).", "Together these used 60 vCPU-minutes."]}}